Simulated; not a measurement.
{"formula": "Rb2O2", "space_group": "Cmce", "property": "electric field gradients and quadrupole couplings", "method": {"name": "r²SCAN", "program": "dft", "known_error": "In our tests on 74 crystals, 83 quadrupole couplings of various elements lay typically 10% from the measured ones, and within 25% four times in five, though small ones can be far off."}, "notes": ["The gradients are for atoms at rest. Vzz is the tensor's principal value of largest size. A coupling is the size of eQVzz/h, for the isotope's tabulated quadrupole moment Q (Stone, IAEA, INDC(NDS)-0833, 2021).", "The remaining notes are on the crystal's structure and ground state.", "The gap in r²SCAN is typically 20 to 30% too narrow, by our tests."], "structure": {"cell": {"a": 7.074, "b": 7.307, "c": 6.82}, "sites": [["Rb", "8e", 0.25, 0.1622, 0.25], ["O", "8f", 0, 0.0827, 0.5657]], "relaxed_in": "r²SCAN", "starting_structure": "a calculated one from the Alexandria database"}, "values": {"sites": {"Rb": {"Vzz_1e21_V_per_m2": 7.31, "asymmetry": 0.72, "Vzz_axis": "at 82° to its shortest bond (to O)", "isotope": "87Rb", "quadrupole_coupling_size_MHz": 23.6, "highest_NQR_line_MHz": 12.8}, "O": {"Vzz_1e21_V_per_m2": 29.7, "asymmetry": 0.06, "isotope": "17O", "quadrupole_coupling_size_MHz": 18.4, "highest_NQR_line_MHz": 5.51}}}, "ground_state": {"method": "r²SCAN", "program": "dft", "energy_above_hull_meV_per_atom": 0, "magnetic_order": "none"}, "run_times": {"this_property": ["r²SCAN single point with electric field gradients (8 atoms, 216 k-points): 8 s on 4 vCPUs (Intel Xeon)."]}}